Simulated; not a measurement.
{"formula": "Sc2Pd9Ag", "space_group": "P4/mmm", "property": "electric field gradients and quadrupole couplings", "method": {"name": "r²SCAN", "program": "our DFT code", "known_error": "In our tests on 74 crystals, 83 quadrupole couplings of various elements lay typically 10% from the measured ones, and within 25% four times in five, though small ones can be far off."}, "notes": ["The gradients are for atoms at rest. Vzz is the tensor's principal value of largest size. A coupling is the size of eQVzz/h, for the isotope's tabulated quadrupole moment Q (Stone, IAEA, INDC(NDS)-0833, 2021). A site's number counts its element's sites in the structure's order."], "caution": "Some of these results are doubtful; see the notes after them.", "structure": {"cell": {"a": 3.965, "c": 11.937}, "sites": [["Sc", "2g", 0, 0, 0.3315], ["Pd", "1c", 0.5, 0.5, 0], ["Pd", "2e", 0, 0.5, 0.5], ["Pd", "2h", 0.5, 0.5, 0.3347], ["Pd", "4i", 0, 0.5, 0.1687], ["Ag", "1a", 0, 0, 0]], "relaxed_in": "r²SCAN", "starting_structure": "a calculated one from the Alexandria database"}, "values": {"sites": {"Sc": {"Vzz_1e21_V_per_m2": -0.32, "asymmetry": 0.0, "Vzz_axis": "along c", "isotope": "45Sc", "quadrupole_coupling_size_MHz": 1.69, "highest_NQR_line_MHz": 0.362}, "Pd1": {"Vzz_1e21_V_per_m2": null}, "Pd2": {"Vzz_1e21_V_per_m2": -8.21, "asymmetry": 0.38, "isotope": "105Pd", "quadrupole_coupling_size_MHz": 131, "highest_NQR_line_MHz": 38.3}, "Pd3": {"Vzz_1e21_V_per_m2": -8.79, "asymmetry": 0.0, "isotope": "105Pd", "quadrupole_coupling_size_MHz": 140, "highest_NQR_line_MHz": 42.1}, "Pd4": {"Vzz_1e21_V_per_m2": -4.57, "asymmetry": 0.13, "isotope": "105Pd", "quadrupole_coupling_size_MHz": 72.9, "highest_NQR_line_MHz": 21.8}, "Ag": {"Vzz_1e21_V_per_m2": null}}}, "ground_state": {"method": "r²SCAN", "program": "our DFT code", "energy_above_hull_meV_per_atom": 18, "magnetic_order": "none"}, "notes_on_the_results": {"notes": ["In 10²¹ V/m², Vzz comes out as +0.64 (asymmetry 0.00) at Pd1 and +0.1 (asymmetry 0.00) at Ag. That isn't given as a value, since it changes much with the k-points.", "The gradient at Pd2, Pd3 and Pd4 is what is left of large parts that cancel. In our repeats of gradients over 0.3 × 10²¹ V/m² that passed our other checks, our DFT code's and VASP's sizes differed by over a quarter at 3 of 36 sites of Pd and 12 of 55 of Pt.", "At Pd2, Pd3 and Pd4, a coarser mesh of k-points may change the gradient by up to a quarter, or by 0.04 × 10²¹ V/m² where it is small."]}, "run_times": {"this_property": ["Our DFT code, r²SCAN single point with electric field gradients (12 atoms, 1,014 k-points): 17 s on 16 vCPUs (AMD EPYC).", "Our DFT code, r²SCAN single point with electric field gradients (12 atoms, 486 k-points): 29 s on 4 vCPUs (AMD EPYC).", "Together these used 6.5 vCPU-minutes."]}}